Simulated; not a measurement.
{"material": "amorphous SiO₂/largely crystalline HfO₂ with an oxide layer of 50% Ga and 50% Y", "family": "dipole layers between amorphous silica and largely crystalline hafnia", "design": {"dopant": "Ga", "codopant": "Y", "share": 50}, "added_cations_1e14_per_cm2": {"Ga": 3.63, "Y": 3.63}, "method": "Learned potentials made this structure. NEP89 quenched the two films, and PET-MAD relaxed them, and then, with every mass set to 25 u, melted the middle of the stack at 5000 K, held it at 3200 K for 4.5 ps, cooled it to 1400 K in 9 ps and then to 100 K, and relaxed it. r²SCAN at 500 eV (PAW, Γ point, dipole correction) then relaxed it for up to 12 steps, towards 0.12 eV/Å. Atoms tagged 0 stayed where the potentials put them, and those tagged 2 moved as one body. The undoped stacks' and crystalline oxides' values were calculated beforehand in the DFT code, with the same PAW files. A threshold shift is the vacuum step of a blank, which is the same stack with a layer of HfO₂, less this stack's.", "check_against_measurements": "This method missed its check: for six elements, differences between mean shifts were 0.32 V off, where 0.25 was allowed and predicting no change gives 0.44. That supports a large change's direction, and not its size. The other quantities are unchecked. No measured shift was compared for Ga. Measured with Y alone, in other stacks: −0.14 V for 0.1 nm of its oxide, and −0.22 V for 0.7 nm (Zheng et al., IEEE Transactions on Electron Devices, 2022).", "limits": "There is no silicon channel, gate metal or fixed charge, and the layer was put at the interface by hand. The potentials have no explicit long-range electrostatics. PET-MAD's energies favour large dipoles more than r²SCAN's do, so it probably exaggerates differences between layers. The slab's free faces can set its gap. The melt's height is fixed by an assumed volume for each oxide, which the added thickness mostly repeats.", "note": "This is one small glass. Its step scatters from glass to glass by 0.6 to 1.2 V, depending on the layer, so only the mean of many is a prediction. A state's shares are as the DFT code divides it among the atoms, and another division would give other shares.", "zero_of_the_shifts": "The blank only adds HfO₂ to HfO₂, which should shift nothing, yet its vacuum step lies 0.26 ± 0.05 V from that of the stack with no layer, for an unknown cause. So the zero of these shifts is unsure by about that much, and those from the blank were mostly more negative than the measured ones. This layer's mean shift is negative from the blank and positive from the stack with no layer, so the calculation doesn't show which way it moves a threshold.", "threshold_shift_of_all_cells_V": {"mean": -0.249, "standard_error": 0.071, "cells": 126, "mean_from_the_stack_with_no_layer": 0.009}, "r2SCAN": {"vacuum_step_hafnia_less_silica_eV": -1.041, "slab_gap_eV": 3.765, "highest_filled_state_shares": {"O": 0.94, "Si": 0.0, "Hf": 0.04, "Y": 0.0, "Ga": 0.02}, "lowest_empty_state_shares": {"O": 0.54, "Si": 0.01, "Hf": 0.05, "Y": 0.05, "Ga": 0.34}, "threshold_shift_V": -0.354, "largest_force_left_eV_per_angstrom": 0.117, "dopants": {"Ga": {"effective_coordination_number": 3.76, "oxygen_bond_angstrom": 1.86, "share_of_its_oxygens_on_Si": 0.15, "share_of_its_oxygens_on_Hf": 0.69}, "Y": {"effective_coordination_number": 4.98, "oxygen_bond_angstrom": 2.273, "share_of_its_oxygens_on_Si": 0.4, "share_of_its_oxygens_on_Hf": 0.47}}, "Si_O_Si_bridges": 44, "oxygens_on_one_Si": 8, "O_O_bonds": 0}, "structure_from_the_learned_potentials": {"cell_angstrom": [10.5, 10.5, 29.0], "elements": "O O Si O Si O O O O O Si Si O O O O O O O Si O O Si O O O O O Si O O O O Si O Si O Si O O Si O O O Si O O O Si O Si Si Si Si Si O O O O O O O O O Si Si Si Si O Si O Si O O O Hf O O O O O O O Hf Hf O O O O O Hf Hf O O O O O O Hf Hf O O Hf O Hf O O Hf Hf O Hf Hf O O Hf O Hf O O Hf O O O O O O Hf O Hf O O Hf O O O Hf O Hf Hf O O Hf Hf O O Y O Ga O O O O O Ga O O Y Ga O Y O Ga Y O", "tags": "11101100100001111100010011001010101110101001101101000000001100000111111121221212111222211121221111211111122112211222122221212222112211121122211211111111111111111111", "positions_angstrom": [[2.957, 3.296, 11.878], [10.276, 4.643, 9.643], [1.227, 0.665, 9.313], [2.556, 7.418, 8.774], [2.403, 1.757, 12.005], [8.349, 0.177, 12.485], [2.048, 0.667, 7.947], [3.734, 3.728, 6.014], [1.264, 9.632, 9.875], [0.396, 8.59, 7.73], [4.088, 7.032, 8.424], [5.14, 9.681, 6.895], [4.251, 5.845, 7.336], [1.389, 1.678, 13.282], [9.413, 9.74, 15.231], [9.481, 3.351, 13.766], [0.298, 7.177, 10.11], [1.126, 5.266, 11.841], [7.866, 5.01, 7.625], [4.957, 4.532, 6.698], [5.914, 10.472, 8.096], [8.326, 10.486, 9.17], [1.022, 4.642, 8.587], [4.654, 8.32, 7.634], [6.422, 1.498, 11.154], [6.632, 9.371, 10.51], [7.579, 8.41, 7.925], [7.849, 2.363, 8.364], [7.306, 2.863, 11.119], [9.134, 9.117, 5.853], [1.753, 1.531, 10.549], [1.551, 3.405, 7.676], [6.954, 4.032, 10.042], [1.189, 8.236, 9.078], [5.848, 10.074, 12.853], [10.405, 5.747, 10.878], [3.936, 8.5, 11.767], [7.139, 3.821, 8.444], [3.633, 5.8, 11.743], [9.204, 5.132, 5.482], [2.544, 4.748, 11.242], [6.347, 9.361, 5.819], [3.873, 10.435, 6.222], [2.333, 4.794, 9.606], [4.269, 9.747, 12.76], [7.524, 7.031, 5.738], [5.794, 6.849, 12.597], [10.366, 1.384, 8.849], [2.306, 0.413, 6.364], [1.759, 10.057, 15.494], [7.704, 5.474, 6.076], [7.001, 9.549, 8.92], [0.225, 5.644, 5.869], [2.143, 3.384, 6.134], [7.676, 8.526, 6.3], [5.615, 3.677, 7.915], [6.231, 4.824, 5.67], [2.024, 1.841, 5.63], [4.911, 6.907, 9.832], [8.799, 2.273, 10.732], [0.423, 7.21, 5.413], [0.58, 5.734, 7.463], [1.295, 9.807, 5.698], [1.266, 4.502, 5.305], [0.193, 8.676, 6.138], [4.659, 7.038, 11.475], [8.529, 4.529, 13.103], [8.841, 1.492, 9.289], [9.141, 5.516, 11.915], [6.933, 0.009, 11.729], [3.517, 0.607, 12.276], [3.346, 9.762, 15.756], [9.205, 6.946, 21.861], [3.96, 0.774, 16.209], [7.455, 9.698, 23.634], [5.708, 8.409, 23.255], [3.941, 0.015, 19.983], [2.21, 4.426, 21.671], [2.557, 7.756, 19.001], [3.959, 2.015, 23.693], [6.818, 7.903, 15.84], [0.427, 3.146, 19.346], [5.844, 5.631, 17.828], [9.212, 3.167, 23.259], [0.457, 0.582, 22.16], [5.713, 4.417, 21.674], [0.461, 2.016, 23.688], [3.677, 8.652, 16.84], [0.391, 0.39, 20.035], [7.405, 3.093, 19.705], [9.206, 8.41, 23.253], [9.254, 9.567, 19.483], [3.952, 9.7, 23.629], [7.456, 7.258, 23.681], [0.244, 2.096, 16.028], [2.466, 2.867, 17.678], [3.986, 5.524, 19.79], [5.463, 7.941, 18.716], [7.457, 5.826, 22.154], [7.466, 1.686, 18.251], [7.564, 0.39, 20.01], [1.35, 4.483, 15.206], [5.967, 9.564, 19.679], [3.934, 6.211, 15.824], [1.938, 9.539, 19.621], [3.954, 7.26, 23.68], [3.957, 4.455, 23.626], [2.291, 4.193, 19.399], [0.52, 1.654, 18.014], [0.453, 9.701, 23.625], [3.956, 5.829, 22.154], [7.338, 7.064, 18.356], [7.41, 5.593, 19.927], [7.461, 2.014, 23.695], [3.958, 0.582, 22.167], [0.459, 4.456, 23.622], [4.026, 6.866, 17.84], [5.711, 9.668, 21.676], [2.208, 6.948, 21.857], [5.712, 3.164, 23.261], [2.21, 1.696, 21.872], [0.8, 7.175, 16.225], [5.707, 6.942, 21.864], [0.254, 8.221, 20.096], [2.205, 9.672, 21.671], [9.209, 4.421, 21.671], [2.21, 3.168, 23.257], [5.71, 1.693, 21.879], [3.968, 1.443, 18.381], [0.302, 9.05, 17.931], [9.208, 1.696, 21.875], [7.459, 0.579, 22.168], [0.527, 5.526, 19.966], [9.244, 6.046, 18.077], [7.626, 8.257, 20.005], [2.206, 8.412, 23.25], [2.165, 0.449, 18.182], [5.691, 4.261, 19.398], [0.456, 5.831, 22.149], [7.462, 4.454, 23.629], [9.201, 9.671, 21.674], [9.145, 4.377, 19.44], [0.653, 7.0, 18.496], [0.458, 7.26, 23.676], [8.83, 3.354, 17.65], [9.741, 4.184, 15.802], [2.153, 5.573, 17.826], [2.142, 5.937, 15.84], [4.003, 2.962, 19.741], [7.154, 0.928, 16.027], [3.922, 9.348, 14.295], [5.776, 0.407, 18.238], [8.099, 8.935, 17.784], [5.568, 1.898, 15.813], [9.236, 0.731, 18.096], [5.647, 2.778, 17.657], [9.773, 1.096, 13.87], [0.38, 9.017, 16.085], [4.563, 3.017, 14.884], [2.436, 2.559, 15.253], [7.28, 3.666, 12.517], [7.726, 9.507, 16.042], [5.987, 6.35, 14.652], [8.061, 5.32, 14.456]]}, "structure_after_r2SCAN": {"cell_angstrom": [10.5, 10.5, 29.0], "elements": "O O Si O Si O O O O O Si Si O O O O O O O Si O O Si O O O O O Si O O O O Si O Si O Si O O Si O O O Si O O O Si O Si Si Si Si Si O O O O O O O O O Si Si Si Si O Si O Si O O O Hf O O O O O O O Hf Hf O O O O O Hf Hf O O O O O O Hf Hf O O Hf O Hf O O Hf Hf O Hf Hf O O Hf O Hf O O Hf O O O O O O Hf O Hf O O Hf O O O Hf O Hf Hf O O Hf Hf O O Y O Ga O O O O O Ga O O Y Ga O Y O Ga Y O", "tags": "11101100100001111100010011001010101110101001101101000000001100000111111121221212111222211121221111211111122112211222122221212222112211121122211211111111111111111111", "positions_angstrom": [[2.991, 3.446, 11.819], [10.238, 4.623, 9.585], [1.223, 0.67, 9.293], [2.556, 7.418, 8.774], [2.474, 1.886, 11.833], [8.364, 0.226, 12.308], [2.048, 0.667, 7.947], [3.734, 3.728, 6.014], [1.256, 9.646, 9.881], [0.396, 8.59, 7.73], [4.088, 7.032, 8.424], [5.14, 9.681, 6.895], [4.251, 5.845, 7.336], [1.412, 1.826, 13.047], [9.214, 9.994, 14.828], [9.458, 3.569, 13.46], [0.263, 7.194, 10.053], [0.986, 5.266, 11.777], [7.866, 5.01, 7.625], [4.957, 4.532, 6.698], [5.914, 10.472, 8.096], [8.31, 10.495, 9.194], [1.022, 4.642, 8.587], [4.654, 8.32, 7.634], [6.379, 1.49, 11.045], [6.608, 9.342, 10.487], [7.579, 8.41, 7.925], [7.849, 2.363, 8.364], [7.241, 2.861, 11.072], [9.134, 9.117, 5.853], [1.837, 1.645, 10.392], [1.551, 3.405, 7.676], [6.932, 4.057, 10.022], [1.189, 8.236, 9.078], [5.862, 10.133, 12.807], [10.31, 5.773, 10.773], [3.988, 8.639, 11.558], [7.139, 3.821, 8.444], [3.415, 6.043, 11.739], [9.204, 5.132, 5.482], [2.462, 4.876, 11.224], [6.347, 9.361, 5.819], [3.873, 10.435, 6.222], [2.309, 4.86, 9.591], [4.279, 9.866, 12.576], [7.524, 7.031, 5.738], [5.712, 6.845, 12.533], [10.348, 1.372, 8.863], [2.306, 0.413, 6.364], [1.572, 10.323, 15.049], [7.704, 5.474, 6.076], [7.001, 9.549, 8.92], [0.225, 5.644, 5.869], [2.143, 3.384, 6.134], [7.676, 8.526, 6.3], [5.615, 3.677, 7.915], [6.231, 4.824, 5.67], [2.024, 1.841, 5.63], [4.916, 6.85, 9.809], [8.769, 2.32, 10.732], [0.423, 7.21, 5.413], [0.58, 5.734, 7.463], [1.295, 9.807, 5.698], [1.266, 4.502, 5.305], [0.193, 8.676, 6.138], [4.607, 7.112, 11.416], [8.387, 4.654, 12.879], [8.828, 1.499, 9.306], [8.963, 5.638, 11.689], [6.935, 0.021, 11.646], [3.62, 0.774, 12.092], [3.152, 10.108, 15.392], [9.075, 7.288, 21.294], [3.812, 1.156, 15.648], [7.325, 10.04, 23.068], [5.578, 8.751, 22.688], [3.813, 0.335, 19.438], [2.079, 4.768, 21.104], [2.372, 8.013, 18.56], [3.829, 2.358, 23.127], [6.8, 7.978, 15.598], [0.303, 3.49, 18.825], [5.721, 5.919, 17.191], [9.081, 3.509, 22.692], [0.327, 0.924, 21.594], [5.583, 4.759, 21.108], [0.331, 2.358, 23.121], [3.497, 9.116, 16.587], [0.286, 0.72, 19.474], [7.273, 3.399, 19.185], [9.076, 8.752, 22.687], [9.118, 9.889, 18.963], [3.822, 10.042, 23.062], [7.326, 7.6, 23.115], [0.203, 2.436, 15.58], [2.371, 3.218, 17.185], [3.864, 5.848, 19.206], [5.334, 8.168, 18.299], [7.327, 6.168, 21.588], [7.358, 1.981, 17.729], [7.444, 0.733, 19.473], [1.288, 4.835, 14.687], [5.901, 9.859, 19.1], [3.751, 6.646, 15.407], [1.83, 9.853, 19.068], [3.824, 7.602, 23.114], [3.827, 4.797, 23.06], [2.161, 4.514, 18.868], [0.408, 1.967, 17.544], [0.322, 10.043, 23.059], [3.825, 6.171, 21.588], [7.197, 7.403, 17.721], [7.249, 5.905, 19.342], [7.331, 2.356, 23.129], [3.828, 0.924, 21.6], [0.329, 4.798, 23.056], [3.855, 7.214, 17.411], [5.581, 10.01, 21.11], [2.078, 7.29, 21.29], [5.581, 3.506, 22.695], [2.08, 2.038, 21.306], [0.596, 7.456, 15.718], [5.577, 7.284, 21.298], [0.13, 8.559, 19.594], [2.074, 10.014, 21.104], [9.079, 4.763, 21.105], [2.08, 3.51, 22.69], [5.58, 2.035, 21.313], [3.853, 1.773, 17.887], [0.093, 9.332, 17.425], [9.078, 2.038, 21.308], [7.328, 0.921, 21.601], [0.359, 5.852, 19.443], [9.101, 6.355, 17.518], [7.558, 8.544, 19.462], [2.076, 8.754, 22.684], [2.05, 0.778, 17.633], [5.584, 4.578, 18.83], [0.326, 6.173, 21.582], [7.332, 4.796, 23.063], [9.071, 10.013, 21.108], [8.982, 4.705, 18.915], [0.481, 7.309, 18.008], [0.327, 7.602, 23.11], [8.697, 3.651, 17.154], [9.712, 4.549, 15.438], [1.961, 5.885, 17.306], [1.988, 6.311, 15.349], [3.886, 3.286, 19.236], [7.005, 1.242, 15.495], [3.768, 9.473, 14.041], [5.626, 0.734, 17.699], [7.7, 9.454, 17.363], [5.479, 2.285, 15.32], [9.131, 1.057, 17.558], [5.542, 3.109, 17.162], [9.788, 1.345, 13.602], [0.197, 9.271, 15.592], [4.574, 3.599, 14.542], [2.391, 2.995, 14.829], [7.146, 3.681, 12.457], [7.508, 9.778, 15.545], [5.823, 6.228, 14.569], [7.967, 5.449, 14.234]]}, "run_times": ["melt and quench of 2 cells with the learned potential PET-MAD, 64 runs (164 atoms): 1,965 to 5,488 s each on 4 vCPUs (AMD EPYC, Intel Xeon).", "r²SCAN relaxation, 127 runs (164 atoms): 103 to 983 s each on 16 vCPUs (AMD EPYC, Intel Xeon).", "HSE06 single point, 4 runs (164 atoms): 441 to 606 s each on 16 vCPUs (AMD EPYC)."]}